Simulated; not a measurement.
{"material": "amorphous Zn₇₆In₁₆Sn₈ oxide", "family": "amorphous oxide semiconductors", "design": {"base": "Zn", "second": "Sn", "second_percent": 8, "third": "In", "third_percent": 16, "fourth": null, "fourth_percent": 0}, "nominal_atomic_percent": {"In": 7.41, "O": 53.7, "Sn": 3.7, "Zn": 35.19}, "method": "The learned potential PET-MAD-S 1.6 cooled 6 melts of about 100 atoms (starting temperature 2500 to 2800 K) at 55 to 560 K/ps, with its pressure corrected to DFT's, to 45% of their starting temperature, and then to 300 K in a few ps. r²SCAN+rVV10 then relaxed each glass's atoms and volume at 0 K. Springs kept the hot anions from pairing. So fast a quench leaves more disorder than a real glass has, and the composition may really crystallise or unmix. VASP then calculated the cells in r²SCAN+rVV10 at one k-point, without spin. A cell counts as relaxed if no force is over 0.15 eV/Å. A learned potential proposes how the ions follow a strain or a field, and directions in which it slides are pinned. That can leave one cell's modulus a fifth too high. The moduli are Voigt's averages, an upper bound. Neighbours are counted within 1.32 times the cation's usual distance to its three nearest anions, and their means are over the cations. The mean bond length averages each kind of bond's median. The formation energy is from the elements' crystals and molecules, whose runs had their own cutoff and k-meshes, with no correction. The electrons' responses are plain r²SCAN's. ε∞ is from our DFT code, by perturbation theory on a 3×3×3 mesh, with the cells as VASP had relaxed them. The ions' part of κ is VASP's, with Born charges from a finite field at one k-point. The spectrum is VASP's, of independent electrons on a 3×3×3 mesh, with the empty bands raised by HSE06's shift. Tauc's line is fitted where α is 30,000 to 200,000 per cm, and no gap is given where it ends well below the cells' lowest transitions. The index is at 633 nm, from our DFT code's ε∞, with that spectrum's dispersion.", "check_against_measurements": {"summary": "Against measurements on dense films and bulk glasses of oxides and oxynitrides, this method's mean error, and its root-mean-square error in a change, were: density 1% low and 5% (45 cases); Young's modulus 18% low and 21% (29 cases); index 1% high and 3% (34 cases); dielectric constant κ 3% low and 37% (76 cases); Tauc gap 13% low and 23% (31 cases, and 1 with no value). Over amorphous materials of all sorts, they were 1% high and 2% for 50 bond lengths, and 1% high and 13% for 53 coordination numbers. No formation energy or thermal conductivity was compared. Those cases had ε∞ from VASP's finite field at one k-point, so the index and κ with our DFT code's ε∞ haven't been compared with measurements.", "properties": {"density": {"bar": "met", "least_change_taken_as_resolved": "12%"}, "Young's modulus": {"bar": "missed, with an error in a change of 21% (23% among films), against a bar of 11% and 64% for predicting no change", "least_change_taken_as_resolved": "26%"}, "refractive index": {"bar": "missed, with an error in a change of 4.1% among films, against a bar of 3.5% and 19% for predicting no change", "least_change_taken_as_resolved": "7%"}, "dielectric constant κ": {"bar": "missed, with an error in a change of 37% (45% among films), against a bar of 15% and 90% for predicting no change", "least_change_taken_as_resolved": "57%"}, "mean bond length": {"bar": "missed, with an error in a change of 2.7% among films, against a bar of 2% and 22% for predicting no change", "least_change_taken_as_resolved": "4%"}, "mean coordination number": {"bar": "missed, with an error in a change of 13% (15% among films), against a bar of 10% and 69% for predicting no change", "least_change_taken_as_resolved": "17%"}}}, "density_g_per_cm3": {"mean": 5.964, "standard_error": 0.072, "cells": 6}, "youngs_modulus_gpa": {"mean": 100.615, "standard_error": 3.167, "cells": 6}, "refractive_index": {"mean": 2.206, "standard_error": 0.016, "cells": 4}, "static_dielectric_constant": {"mean": 13.76, "standard_error": 0.395, "cells": 4}, "mean_coordination": {"mean": 4.513, "standard_error": 0.038, "cells": 6}, "mean_bond_length_angstrom": {"mean": 2.026, "standard_error": 0.003, "cells": 6}, "formation_energy_ev_per_atom": {"mean": -1.611, "standard_error": 0.009, "cells": 6}, "reuss_lower_bound_on_youngs_modulus_gpa": 93.922, "neighbours": {"In": {"O": {"number": 5.5, "median_distance_angstrom": 2.161}}, "O": {"In": {"number": 0.754, "median_distance_angstrom": 2.161}, "Sn": {"number": 0.386, "median_distance_angstrom": 2.062}, "Zn": {"number": 2.754, "median_distance_angstrom": 1.985}}, "Sn": {"O": {"number": 5.636, "median_distance_angstrom": 2.062}}, "Zn": {"O": {"number": 4.19, "median_distance_angstrom": 1.985}}}, "notes_on_the_results": {"remarks": ["1 of the 6 melts showed Bragg peaks at first, and ended amorphous only when cooled again, faster.", "HSE06's highest filled and lowest empty levels at Γ, which may be a defect's, lie 2.25, 2.32, 2.08, 2.12 eV apart in the cells. It puts the six levels on each side of the gap 1.22 eV further apart, on average, than r²SCAN does.", "No Tauc gap is given, since the fitted line ends below the cells' lowest transitions.", "The cells' own indices are 2.227, 2.160, 2.202, 2.233, and those cells' mean density is 6.014 g/cm³."]}, "run_times": ["r²SCAN response to a field in our DFT code, 4 runs (95 to 104 atoms): 28 to 32 s each on one H100."]}